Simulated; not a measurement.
{"formula": "Na2UTeO7", "space_group": "Ama2", "property": "electric field gradients and quadrupole couplings", "method": {"name": "r²SCAN", "program": "dft", "known_error": "In our tests on 74 crystals, 83 quadrupole couplings of various elements lay typically 10% from the measured ones, and within 25% four times in five, though small ones can be far off."}, "notes": ["The gradients are for atoms at rest. Vzz is the tensor's principal value of largest size. A coupling is the size of eQVzz/h, for the isotope's tabulated quadrupole moment Q (Stone, IAEA, INDC(NDS)-0833, 2021). A site's number counts its element's sites in the structure's order. The gradients are calculated with harder PAW data than usual, which can change the gradients at elements other than U by about a tenth.", "Spin–orbit coupling is left out, which can move the gradients at and beside U and Te. In our tests it moved some heavy elements' by next to nothing, and Bi's in Bi₂Se₃ by over half.", "The remaining notes are on the crystal's structure and ground state.", "Where empty 5f levels set the gap, that in r²SCAN can be far narrower than a hybrid functional's, and we haven't tested it against measurement.", "With spin–orbit coupling a gap in r²SCAN is usually too narrow, so it needn't be nearer the real one than the gap without."], "structure": {"cell": {"a": 7.534, "b": 10.406, "c": 7.531}, "sites": [["Na", "4a", 0, 0, 0], ["Na", "4b", 0.25, 0.2305, 0.2621], ["U", "4b", 0.25, 0.2373, 0.75], ["Te", "4a", 0, 0, 0.5188], ["O", "4b", 0.25, 0.0532, 0.5262], ["O", "4b", 0.25, 0.1474, 0.964], ["O", "4b", 0.25, 0.3279, 0.5401], ["O", "8c", 0.0175, 0.371, 0.1955], ["O", "8c", 0.0457, 0.3786, 0.8363]], "relaxed_in": "r²SCAN", "starting_structure": "a calculated one from the Materials Project"}, "values": {"sites": {"Na1": {"Vzz_1e21_V_per_m2": -0.46, "asymmetry": 0.03, "isotope": "23Na", "quadrupole_coupling_size_MHz": 1.17, "highest_NQR_line_MHz": 0.584}, "Na2": {"Vzz_1e21_V_per_m2": 0.4, "asymmetry": 0.63, "isotope": "23Na", "quadrupole_coupling_size_MHz": 1.01, "highest_NQR_line_MHz": 0.537}, "U": {"Vzz_1e21_V_per_m2": 70.5, "asymmetry": 0.3, "Vzz_axis": "towards a neighbouring O"}, "Te": {"Vzz_1e21_V_per_m2": 23.4, "asymmetry": 0.06}, "O1": {"Vzz_1e21_V_per_m2": 11.5, "asymmetry": 0.54, "isotope": "17O", "quadrupole_coupling_size_MHz": 7.14, "highest_NQR_line_MHz": 2.04}, "O2": {"Vzz_1e21_V_per_m2": 1.87, "asymmetry": 0.29, "isotope": "17O", "quadrupole_coupling_size_MHz": 1.16, "highest_NQR_line_MHz": 0.341}, "O3": {"Vzz_1e21_V_per_m2": 1.87, "asymmetry": 0.09, "isotope": "17O", "quadrupole_coupling_size_MHz": 1.16, "highest_NQR_line_MHz": 0.346}, "O4": {"Vzz_1e21_V_per_m2": 11.3, "asymmetry": 0.37, "isotope": "17O", "quadrupole_coupling_size_MHz": 7.01, "highest_NQR_line_MHz": 2.05}, "O5": {"Vzz_1e21_V_per_m2": 11.6, "asymmetry": 0.33, "isotope": "17O", "quadrupole_coupling_size_MHz": 7.18, "highest_NQR_line_MHz": 2.11}}}, "ground_state": {"method": "r²SCAN", "program": "dft", "energy_above_hull_meV_per_atom": 0, "magnetic_order": "none"}, "run_times": {"this_property": ["r²SCAN single point with electric field gradients (22 atoms, 128 k-points, 800 eV cutoff): 2.8 min on 4 vCPUs (AMD EPYC)."]}}